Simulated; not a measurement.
{"formula": "K3PmCl6", "space_group": "P2_1/c", "property": "refractive index and optical absorption", "method": {"name": "r²SCAN+rVV10 by independent particles, moved to HSE06's gap, without excitons, local fields, phonons or spin–orbit coupling", "program": "our DFT code", "known_error": "We have no test with 4f electrons held in the core, and in our tests on 54 other crystals with direct gaps over 1.2 eV, it missed the refractive index measured below the gap by 3% on average."}, "notes": ["The 4f electrons of Pm are held in the core, so every transition from or to them is missing, and the real crystal can absorb light below these onsets.", "The onsets rest on HSE06's gap, which is too narrow in such halides, and leave out excitons, which lower a real edge and so take back part of that error. In our tests on five, that gap lay from 1.5 eV under the measured edge of absorption to 0.3 above it.", "The remaining notes are on the crystal's structure and ground state.", "Pm is calculated as trivalent, with its 4f electrons held in the core, so their moment and levels are left out. Its PAW file is pslibrary's, regenerated with an added f projector that was set by agreement with VASP.", "The gap in r²SCAN+rVV10 is usually too narrow, but the 4f levels that are left out, above all Pr's and Tb's, can really lie inside a wide gap, and make the real one narrower still."], "caution": "The crystal's structure or ground state is in some doubt; see the notes after the results.", "structure": {"cell": {"a": 7.314, "b": 7.977, "c": 12.566, "beta": 122.83}, "sites": [["K", "2a", 0, 0, 0], ["K", "4e", 0.2081, 0.0841, 0.742], ["Pm", "2d", 0.5, 0, 0.5], ["Cl", "4e", 0.1398, 0.175, 0.4423], ["Cl", "4e", 0.257, 0.714, 0.4208], ["Cl", "4e", 0.4048, 0.0624, 0.2628]], "relaxed_in": "r²SCAN+rVV10", "starting_structure": "a calculated one from the Open Quantum Materials Database"}, "values": {"refractive_index_at_long_wavelengths": 1.62, "electronic_permittivity": 2.63, "refractive_index_at_589_nm": 1.64, "birefringence_at_long_wavelengths": 0.006, "birefringence_at_589_nm": 0.006, "abbe_number": 43, "onset_of_direct_absorption_at_1_per_μm_eV": 6.71, "onset_above_band_gap_eV": 0.01, "onset_of_direct_absorption_at_10_per_μm_eV": 6.8, "direct_absorption_at_589_nm_per_μm": 0, "efficiency_of_an_ideal_solar_cell_0.5_μm_thick_by_direct_absorption_percent": 0.0}, "ground_state": {"method": "r²SCAN+rVV10", "program": "our DFT code", "energy_above_hull_meV_per_atom": 41, "magnetic_order_without_4f_moments": "none"}, "notes_on_the_results": {"notes": ["Every transition is moved up by 0.90 eV, which makes the least direct gap 6.70 eV, as in HSE06. That is also its band gap.", "The transition across r²SCAN+rVV10's least direct gap, at Γ, is weak: its Kane energy 2|p|²/m is 0.15 eV, as a mean over polarisations. The first transition at that point whose mean Kane energy is 1 eV or more lies 0.19 eV higher.", "The polarisations' onsets lie close together: their spread, from where one reaches 1 per μm to where all do, is 0.03 eV.", "Up to 14 eV, the mean ε₂, smoothed by 0.1 eV, has peaks of 4.4 at 7.2 eV and 4.1 at 9.7 eV.", "The remaining notes are on the crystal's structure and ground state.", "Learned potentials relaxed some other structures of this formula and put them higher, and DFT didn't calculate them, so one may still be lower."]}, "run_times": {"this_property": ["Our DFT code, HSE06 single point with band energies (20 atoms, 12 k-points, bands at 9 k-points): 3.2 min on 16 vCPUs (AMD EPYC).", "Our DFT code, r²SCAN+rVV10 single point with independent-particle optics (20 atoms, 36 k-points, 207 bands, k·p interpolation between the k-points): 58 s on 16 vCPUs (Intel Xeon).", "Our DFT code, r²SCAN+rVV10 single point with independent-particle optics (20 atoms, 36 k-points, 1 k-point for the optics, 76 empty bands): 13 s on 16 vCPUs (AMD EPYC).", "Together these used 70 vCPU-minutes."]}}